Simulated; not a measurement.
{"series": "A molecule breaks one of a surface atom's bonds (the etchant: F₂; the proton's relay: none; the surface: Si₀.₅Ge₀.₅(100)-(2×1), with one F on each dimer atom; the site: 2; the atom's end groups at first: F; the kind of bond: one to the solid; the earlier steps' gas: F₂)", "what_changes": "the number of earlier steps on that atom, and where an atom has unlike bonds the one that breaks", "about": "These values are gathered from the members' own records, and the series may have further members that aren't given here. A pair of members is compared in the methods that have both. The methods disagree on it if two put it in opposite orders, each by more than any stated margin, and it's otherwise too close to tell if one is within that margin. Signs are counted likewise. A percentage is null where the mean size is within the margin. Agreement between methods doesn't show that they're right.", "quantities": [{"quantity": "the reaction energy, in eV", "methods_and_checks": ["Plane-wave PAW DFT on slabs in VASP 6.6.1, with no zero-point terms. A learned potential proposed the structures, r²SCAN+rVV10 converged them, and any other method is a single point on those. Where 17 saddles from the same search were set against experiments, mostly for small molecules on silicon and metals, r²SCAN+rVV10's energy from the gas was off by 0.38 eV on average (70% of their mean size), and too low in 16. Against seven measured activation energies of eliminations from silanes, halodisilanes and germanes in the gas, r²SCAN+rVV10 with zero-point terms was off by 0.18 eV on average (8%), and missed our mark on the changes between like reactions (0.28 eV off, or about 100% of their mean size). On those molecules ωB97M-V (7%) and CCSD(T) (5%) met our marks. The highest step of one atom's removal didn't predict the measured activation energies of eight whole etches of Si and SiO₂, and missed our mark. Three of those, all by halogens or their atoms, had a stage for which no path to a stable product was found, and the other five were off by 0.8 eV on average (about 80%). These checks, and any counts of repeated searches, are from calculations in our DFT code, another code. The quickest 26 of 28 steps that were searched afresh in both codes had the same sort of outcome, though in one a search found only a part of the path. Their r²SCAN+rVV10 barriers and other energies differed by a mean 0.018 eV (under 2%), and by at most 0.05 eV but for two reaction energies (0.13 and 0.28 eV), whose searches probably found different products. The other 2 weren't compared. RPBE has no dispersion term, so can put a state that dispersion binds, as it does a large adsorbed molecule, far too high. The methods' agreement is therefore also counted without it."], "members": [{"member": "0, (*Ge)(*GeF)(*Si)SiF, bond to *Ge (a back bond)", "note": "Its own record lists a doubt. A search for the etchant's first reaction there has a record of its own.", "r²SCAN+rVV10": -6.61, "HSE06-D3(BJ)": -6.27, "rev-vdW-DF2": -6.2, "RPBE": -5.53}, {"member": "0, (*Ge)(*GeF)(*Si)SiF, bond to *Si (a back bond)", "note": "Its own record lists a doubt. A search for the etchant's first reaction there has a record of its own.", "r²SCAN+rVV10": -7.37, "HSE06-D3(BJ)": -7.05, "rev-vdW-DF2": -6.94, "RPBE": -6.31}, {"member": "1, (*Ge)(*Si)SiF₂, bond to *Si (a back bond)", "note": "Its own record lists a doubt. A search for the etchant's first reaction there has a record of its own. It's to the lowest product found. The first search's product gives -7.66 eV in r²SCAN+rVV10.", "r²SCAN+rVV10": -7.88, "HSE06-D3(BJ)": -7.55, "rev-vdW-DF2": -7.38, "RPBE": -6.78}], "agreement": {"margin": 0.03, "all methods but RPBE": {"on_each_member's_sign": {"agree": 3, "disagree": 0}, "on_each_pair's_order": {"agree": 3, "disagree": 0}}, "all methods": {"on_each_member's_sign": {"agree": 3, "disagree": 0}, "on_each_pair's_order": {"agree": 3, "disagree": 0}}, "HSE06-D3(BJ) against r²SCAN+rVV10": {"on_each_member's_sign": {"agree": 3, "disagree": 0}, "on_each_pair's_order": {"agree": 3, "disagree": 0}, "mean_difference": 0.33, "mean_absolute_difference_as_percent_of_the_mean_size": 4.5, "mean_absolute_difference_in_changes_between_members_as_percent_of_their_mean_size": 1.6}, "rev-vdW-DF2 against r²SCAN+rVV10": {"on_each_member's_sign": {"agree": 3, "disagree": 0}, "on_each_pair's_order": {"agree": 3, "disagree": 0}, "mean_difference": 0.447, "mean_absolute_difference_as_percent_of_the_mean_size": 6.1, "mean_absolute_difference_in_changes_between_members_as_percent_of_their_mean_size": 7.1}, "RPBE against r²SCAN+rVV10": {"on_each_member's_sign": {"agree": 3, "disagree": 0}, "on_each_pair's_order": {"agree": 3, "disagree": 0}, "mean_difference": 1.08, "mean_absolute_difference_as_percent_of_the_mean_size": 14.8, "mean_absolute_difference_in_changes_between_members_as_percent_of_their_mean_size": 3.1}}}]}